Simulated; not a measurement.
{"formula": "SrMgSn2Cl8", "space_group": "P2/m", "property": "refractive index and optical absorption", "method": {"name": "r²SCAN+rVV10 by independent particles, moved to HSE06's gap, without excitons, local fields, phonons or spin–orbit coupling", "program": "dft", "known_error": "In our tests on 54 crystals with direct gaps over 1.2 eV, it missed the refractive index measured below the gap by 3% on average, while Abbe numbers were about a quarter too high, and absorption near the edge was often only half the measured."}, "notes": ["The onsets share the error of HSE06's gap. In our tests on 31 oxides and halides of Zn, Cd, Ga, In, Ge, Sn or Sb, HSE06's gap was nearly always narrower than the measured one, by 0.55 eV on average.", "Coordinates of k are in the reciprocal axes of the conventional cell.", "The remaining notes are on the crystal's structure and ground state.", "The gap of a halide in r²SCAN+rVV10 is typically 25 to 35% too narrow, by our tests."], "caution": "Some of these results are doubtful; see the notes after them.", "values": {"refractive_index_at_long_wavelengths": 1.93, "electronic_permittivity": 3.73, "refractive_index_at_589_nm": 2.0, "refractive_index_at_589_nm_by_polarisation": {"at 40° from c": 1.97, "at 40° from a": 2.0, "along b": 2.02}, "birefringence_at_long_wavelengths": 0.038, "birefringence_at_589_nm": 0.042, "abbe_number": 19, "onset_of_direct_absorption_at_1_per_μm_eV": 4.19, "onset_above_band_gap_eV": 0.37, "onset_of_direct_absorption_at_10_per_μm_eV": 4.38, "direct_absorption_at_589_nm_per_μm": 0, "efficiency_of_an_ideal_solar_cell_0.5_μm_thick_by_direct_absorption_percent": 0.0}, "structure": {"cell": {"a": 6.26, "b": 8.306, "c": 6.488, "beta": 90.41}, "sites": [["Sr", "1a", 0, 0, 0], ["Mg", "1b", 0, 0.5, 0], ["Sn", "2l", 0.5, 0.2649, 0.5], ["Cl", "2m", 0.2573, 0, 0.6377], ["Cl", "2n", 0.2249, 0.5, 0.677], ["Cl", "4o", 0.2338, 0.2789, 0.144]], "relaxed_in": "r²SCAN+rVV10", "starting_structure": "a calculated one from the Alexandria database"}, "ground_state": {"method": "r²SCAN+rVV10", "program": "dft", "energy_above_hull_meV_per_atom": 84, "magnetic_order": "none"}, "notes_on_the_results": {"notes": ["Every transition is moved up by 0.58 eV, which makes the least direct gap 3.81 eV, as in HSE06. That is also its band gap.", "The transition across r²SCAN+rVV10's least direct gap, at the zone-boundary point k = (0.5, 0, 0), is forbidden or nearly so: its Kane energy 2|p|²/m is under 0.01 eV. The first transition at that point whose mean Kane energy is 1 eV or more lies 0.76 eV higher.", "Direct absorption that is under 1 per μm, but can still matter in a thick piece, begins at the least direct gap of 3.81 eV.", "Some polarisation reaches 1 per μm at 4.17 eV, and at 4.27 eV all of them do, a spread of 0.09 eV. The first polarisation lies at 27° from c and the last at 20° from a, 83° apart.", "Up to 11 eV, the mean ε₂, smoothed by 0.1 eV, has peaks of 4.3 at 4.8 eV, 4.3 at 5.8 eV and 4.8 at 7.0 eV.", "Spin–orbit coupling, which is left out, narrows the least direct gap by 0.08 eV, and may move the onsets by as much."]}, "run_times": {"this_property": ["HSE06 single point with band energies (12 atoms, 20 k-points, bands at 8 k-points): 17 s on 16 vCPUs (Intel Xeon).", "r²SCAN+rVV10 single point with independent-particle optics (12 atoms, 60 k-points, 118 bands, k·p interpolation between the k-points): 99 s on 4 vCPUs (Intel Xeon).", "r²SCAN+rVV10 single point with independent-particle optics (12 atoms, 60 k-points, 1 k-point for the optics, 31 empty bands): 46 s on 4 vCPUs (Intel Xeon).", "Together these used 14 vCPU-minutes."]}}